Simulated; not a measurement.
{"formula": "Y2PdAg", "space_group": "P4/mmm", "property": "electric field gradients and quadrupole couplings", "method": {"name": "r²SCAN", "program": "our DFT code", "known_error": "In our tests on 74 crystals, 83 quadrupole couplings of various elements lay typically 10% from the measured ones, and within 25% four times in five, though small ones can be far off."}, "notes": ["The gradients are for atoms at rest. Vzz is the tensor's principal value of largest size. A coupling is the size of eQVzz/h, for the isotope's tabulated quadrupole moment Q (Stone, IAEA, INDC(NDS)-0833, 2021).", "The gradient at Pd is what is left of large parts that cancel. In our repeats of gradients over 0.3 × 10²¹ V/m² that passed our other checks, our DFT code's and VASP's sizes differed by over a quarter at 3 of 36 sites of Pd and 12 of 55 of Pt."], "caution": "Some of these results are doubtful; see the notes after them.", "structure": {"cell": {"a": 3.553, "c": 7.164}, "sites": [["Y", "2g", 0, 0, 0.2388], ["Pd", "1c", 0.5, 0.5, 0], ["Ag", "1d", 0.5, 0.5, 0.5]], "relaxed_in": "r²SCAN", "starting_structure": "a calculated one from the Alexandria database"}, "values": {"sites": {"Y": {"Vzz_1e21_V_per_m2": 0.06, "asymmetry": 0.0}, "Pd": {"Vzz_1e21_V_per_m2": -0.74, "asymmetry": 0.0, "Vzz_axis": "along c", "isotope": "105Pd", "quadrupole_coupling_size_MHz": 11.9, "highest_NQR_line_MHz": 3.56}, "Ag": {"Vzz_1e21_V_per_m2": 0.71, "asymmetry": 0.0}}}, "ground_state": {"method": "r²SCAN", "program": "our DFT code", "energy_above_hull_meV_per_atom": 22, "magnetic_order": "none"}, "notes_on_the_results": {"notes": ["By Löwdin's projections, Pd's d orbitals hold 9.32 electrons, and dxy + dx²−y² − (dxz + dyz)/2 − dz² is 0.00, with z along the axis of Vzz. These counts move charge from anions to cations, so they compare only between sites with like neighbours, and to about 0.03 electron. A positive imbalance makes Vzz more positive, but uneven p orbitals, which aren't counted, often outweigh it.", "At Y and Ag, a coarser mesh of k-points may change the gradient by up to a quarter, or by 0.04 × 10²¹ V/m² where it is small."]}, "run_times": {"this_property": ["Our DFT code, r²SCAN single point with electric field gradients (4 atoms, 10,648 k-points): 13 s on 16 vCPUs (AMD EPYC).", "Our DFT code, r²SCAN single point with electric field gradients (4 atoms, 4,096 k-points): 24 s on 4 vCPUs (AMD EPYC).", "Our DFT code, r²SCAN single point (4 atoms, 2,366 k-points): 21 s on 4 vCPUs (AMD EPYC).", "Together these used 6.5 vCPU-minutes."]}}